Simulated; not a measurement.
{"formula": "Mo2RuSi", "space_group": "Immm", "property": "optical response and colour of a metal", "method": {"name": "r²SCAN", "program": "dft", "known_error": "In our tests on 21 metals, its reflectance near 633 nm missed the measured one by 4 percentage points in the median, but by 19 to 28 in copper, TiN and AuAl₂, and in an earlier test by 38 in VN."}, "notes": ["The spectrum is that of independent particles, without local fields or spin–orbit coupling. The free electrons' damping isn't calculated, but taken as 0.1 eV. The transitions between bands are smeared by 0.1 eV, and their lifetimes, which would smooth peaks and dips, are left out.", "A reflectance is a flat surface's at normal incidence, and the colour is that of its mirror reflection in daylight. They and ε are means over polarisations. The film is free-standing and has that mean ε, and the sunlight is AM1.5G. The sphere is far smaller than the wavelength, and a value for a range is a mean over photon energy.", "The lowest plasmon is taken as the first energy at which ε₁ rises through zero with an ε₂ under 2, or under 5 if that zero is sharp. The strongest peak of energy loss can lie far higher. Over 8 eV ε₁ often grazes zero, so the plasmon can be many eV wide, and another zero could have counted. Its energy hasn't been tested against measurement."], "structure": {"cell": {"a": 3.113, "b": 4.148, "c": 8.695}, "sites": [["Mo", "4i", 0, 0, 0.2556], ["Ru", "2b", 0, 0.5, 0.5], ["Si", "2d", 0.5, 0, 0.5]], "relaxed_in": "r²SCAN", "starting_structure": "a calculated one from the Alexandria database"}, "values": {"unscreened_plasma_energy_of_free_electrons_eV": 5.77, "least_unscreened_plasma_energy_over_polarisations_eV": 3.81, "polarisation_of_plasmon_and_onset": "along b", "lowest_plasmon_eV": 23.66, "interband_onset_eV": null, "reflectance_percent": {"450 nm": 58, "550 nm": 56, "633 nm": 57, "650 nm": 57}, "permittivity_at_633_nm": {"ε1": 11, "ε2": 31}, "interband_ε2": {"0.5 eV": 22, "0.75 eV": 19, "1 eV": 22, "1.25 eV": 19, "1.5 eV": 22, "2 eV": 30, "3 eV": 27, "5 eV": 15}, "colour_CIELAB": {"L*": 80, "a*": 0, "b*": -1, "C*": 1}, "sunlight_absorbed_by_an_opaque_piece_percent": 41, "daylight_through_a_10_nm_film_percent": 14, "width_of_hyperbolic_range_eV": 0.0, "absorption_of_a_small_sphere_in_water_um2_per_um3": {"400 to 700 nm": 7.8, "700 to 1350 nm": 4.1}, "mean_interband_ε2_from_800_to_2500_nm": 20}, "ground_state": {"method": "r²SCAN", "program": "dft", "energy_above_hull_meV_per_atom": 90, "magnetic_order": "none"}, "notes_on_the_results": {"notes": ["The free electrons' plasma energy is 5.77 eV (6.5 along a, 6.5 along b and 3.8 along c). The plasmon is given for light polarised along b, where the crystal conducts best. That polarisation's ε₁ first rises through zero at 1.23 eV, but with an ε₂ of 20 that is too damped to count as a plasmon. The lowest zero that is sharp, or has little loss, is the plasmon at 23.66 eV.", "Up to 8 eV, the mean ε₂ of the transitions between bands has a local peak of 31 at 1.9 eV. For light polarised along b, the ε₂ of the transitions between bands is already over 1 at 0.3 eV, the lowest energy that is looked at, so no onset is given. A clear window, in which it stays under 1 just above the plasmon, is looked for only where the plasmon lies under 5 eV.", "At 633 nm, depending on the polarisation, it reflects 59% along a, 55% along b and 56% along c, a contrast of 4 points.", "Between 0.5 and 5 eV, a small sphere of it in water absorbs with its most prominent peak at 1.29 eV, where its cross-section for each volume is 4.9 μm² per μm³ and ε is 3.2 + 20i for the polarisation that absorbs most. By 5 eV that cross-section has risen further, to 37. The sphere's plasmon needs ε₁ near −3.5 and a small ε₂.", "From 2.34 eV to 3.38 eV, ε₁ is negative for one polarisation and positive for another, and that is the widest of several such stretches. But to count as hyperbolic it has to be larger in size than ε₂ in both, and no such range is 0.05 eV wide. Within that stretch it comes nearest at 2.76 eV, where ε is −2.0 + 26i along a, 6.3 + 29i along b and 8.2 + 31i along c."]}, "run_times": {"this_property": ["r²SCAN single point with independent-particle optics (4 atoms, 1,125 k-points, 60 bands, k·p interpolation between the k-points): 61 s on 4 vCPUs (Intel Xeon)."]}}